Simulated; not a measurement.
{"formula": "Mg2Au4AlSn", "space_group": "R-3m", "property": "optical response and colour of a metal", "method": {"name": "r²SCAN", "program": "dft", "known_error": "In our tests on 21 metals, its reflectance near 633 nm missed the measured one by 4 percentage points in the median, but by 19 to 28 in copper, TiN and AuAl₂, and in an earlier test by 38 in VN."}, "notes": ["The spectrum is that of independent particles, without local fields or spin–orbit coupling. The free electrons' damping isn't calculated, but taken as 0.1 eV. The transitions between bands are smeared by 0.1 eV, and their lifetimes, which would smooth peaks and dips, are left out.", "A reflectance is a flat surface's at normal incidence, and the colour is that of its mirror reflection in daylight. They and ε are means over polarisations. The film is free-standing and has that mean ε, and the sunlight is AM1.5G. The sphere is far smaller than the wavelength, and a value for a range is a mean over photon energy.", "r²SCAN puts the filled d bands of Au too high, so any transitions from them begin too low, in a true metal by some tenths of an eV.", "The lowest plasmon is taken as the first energy at which ε₁ rises through zero with an ε₂ under 2, or under 5 if that zero is sharp. The strongest peak of energy loss can lie far higher. Over 8 eV ε₁ often grazes zero, so the plasmon can be many eV wide, and another zero could have counted. Its energy hasn't been tested against measurement."], "structure": {"cell": {"a": 4.629, "c": 23.426}, "sites": [["Mg", "6c", 0, 0, 0.2484], ["Au", "6c", 0, 0, 0.1137], ["Au", "6c", 0, 0, 0.3644], ["Al", "3a", 0, 0, 0], ["Sn", "3b", 0, 0, 0.5]], "relaxed_in": "r²SCAN", "starting_structure": "a calculated one from the Alexandria database"}, "values": {"unscreened_plasma_energy_of_free_electrons_eV": 6.62, "least_unscreened_plasma_energy_over_polarisations_eV": 6.54, "polarisation_of_plasmon_and_onset": "none, as they are those of the mean ε", "lowest_plasmon_eV": 11.96, "interband_onset_eV": null, "reflectance_percent": {"450 nm": 78, "550 nm": 79, "633 nm": 79, "650 nm": 80}, "permittivity_at_633_nm": {"ε1": -26, "ε2": 23}, "interband_ε2": {"0.5 eV": 104, "0.75 eV": 76, "1 eV": 50, "1.25 eV": 55, "1.5 eV": 43, "2 eV": 21, "3 eV": 7.3, "5 eV": 3.4}, "plasmonic_quality_−ε1/ε2_at_633_nm": 1.2, "colour_CIELAB": {"L*": 91, "a*": 0, "b*": 1, "C*": 1}, "sunlight_absorbed_by_an_opaque_piece_percent": 21, "daylight_through_a_10_nm_film_percent": 17, "width_of_hyperbolic_range_eV": 0.0, "absorption_of_a_small_sphere_in_water_um2_per_um3": {"400 to 700 nm": 9.4, "700 to 1350 nm": 2.2}, "mean_interband_ε2_from_800_to_2500_nm": 62}, "ground_state": {"method": "r²SCAN", "program": "dft", "energy_above_hull_meV_per_atom": 75, "magnetic_order": "none"}, "notes_on_the_results": {"notes": ["The free electrons' plasma energy is 6.62 eV (6.7 across c and 6.5 along c). With the transitions between bands, the lowest plasmon lies at 11.96 eV, where the mean ε₁ rises through zero and ε₂, with the free electrons' part, is 1.5.", "The mean ε₂ of the transitions between bands is already over 1 at 0.3 eV, the lowest energy that is looked at, so no onset is given. A clear window, in which it stays under 1 just above the plasmon, is looked for only where the plasmon lies under 5 eV.", "At 633 nm, depending on the polarisation, it reflects 77% across c and 83% along c, a contrast of 6 points.", "The absorption of a small sphere of it in water has no strong, clear peak between 0.5 and 5 eV, but rises to 136 μm² per μm³ by 5 eV. The sphere's plasmon needs ε₁ near −3.5 and a small ε₂."]}, "run_times": {"this_property": ["r²SCAN single point with independent-particle optics (8 atoms, 500 k-points, 101 bands, k·p interpolation between the k-points): 57 s on 4 vCPUs (AMD EPYC)."]}}